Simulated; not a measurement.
{"formula": "BaCuAmS3", "space_group": "Cmcm", "property": "magnetic ground state among collinear orders", "method": {"name": "r²SCAN", "program": "dft", "known_error": "On compounds of Ce, Yb and the actinides in our tests, it told rightly whether a magnet has a net moment or is an antiferromagnet in 29 of 41, and gave moments to 30 of 43 that have no magnetic order."}, "notes": ["The moments are spins alone, and a site's is that within a sphere whose radius is about 0.4 of its atom's shortest bond.", "A label such as S1 counts that element's sites, in the structure's order.", "The values with spin–orbit coupling rest on a further run, with no atom moved and the spins started along c. All the others leave it out.", "The polarisation is averaged over about 0.1 eV.", "Nearly all the compounds of Am from which the hull is built are copies of like elements' compounds, so a missing competing phase is likelier than usual.", "A partly filled 5f shell has several states in r²SCAN, and a calculation can end in one that is up to 0.1 eV per atom above the lowest, with another gap and another ranking of the magnetic orders. In our tests against measurement, r²SCAN bound trivalent americium too weakly, by about 0.8 eV for each Am atom, and tetravalent by 0.4. So it can make americium divalent where it really isn't.", "The moments on americium are the spins alone, without the orbital moment. In trivalent americium, the usual kind, the orbital moment cancels the spin, so americium may really have no moment.", "r²SCAN can give a metal moments that are too large, or that the real one lacks, and can choose the wrong order."], "caution": "Some of these results are doubtful; see the notes after them.", "structure": {"cell": {"a": 4.073, "b": 13.445, "c": 10.488}, "sites": [["Ba", "4c", 0, 0.2565, 0.25], ["Cu", "4c", 0, 0.5339, 0.25], ["Am", "4a", 0, 0, 0], ["S", "4c", 0, 0.9385, 0.25], ["S", "8f", 0, 0.3661, 0.5698]], "relaxed_in": "r²SCAN", "starting_structure": "a guess, made by putting other elements into another crystal's structure, with its cell estimated from like compounds, by learned potentials and a fit to DFT's volumes"}, "values": {"magnetic_order": "ferromagnetic", "kind_of_order_is_decided_in_this_method": false, "net_moment_μB_per_formula_unit": 6.0, "magnetisation_T": 0.49, "site_moments_μB": {"Cu": -0.07, "Am": 5.88, "S1": -0.07, "S2": -0.07}, "spin_polarisation_at_fermi_level_percent": 100, "whole_band_gap_of_the_insulating_spin_eV": 1.97, "with_spin_orbit": {"sizes_of_spin_moments_μB": {"Am": 5.67}, "net_spin_moment_μB_per_formula_unit": 5.85}, "without_it_on_the_same_k_points": {"sizes_of_spin_moments_μB": {"Am": 5.88}, "net_spin_moment_μB_per_formula_unit": 6.0}, "list_of_orders": [{"order": "parallel spins", "energy_meV_per_magnetic_atom": 0}, {"order": "spins opposed in none of the Am–Am pairs at 4.07 Å, none at 5.24 Å and all at 7.02 Å", "energy_meV_per_magnetic_atom": 3.5}, {"order": "spins opposed in none of the Am–Am pairs at 4.07 Å, half at 5.24 Å and none at 7.02 Å", "energy_meV_per_magnetic_atom": 21}, {"order": "spins opposed in none of the Am–Am pairs at 4.07 Å, half at 5.24 Å and all at 7.02 Å", "energy_meV_per_magnetic_atom": 23}, {"order": "spins opposed in none of the Am–Am pairs at 4.07 Å, all at 5.24 Å and none at 7.02 Å", "energy_meV_per_magnetic_atom": 45}]}, "ground_state": {"method": "r²SCAN", "program": "dft", "energy_above_hull_meV_per_atom": 0}, "notes_on_the_results": {"notes": ["By their coarse meshes of k-points, the list's energies can be several meV off.", "The magnetic order is undecided, since the lowest states are too close to rank with confidence. One of them has opposed spins and no net moment, and the values are for another. The pairs that S bridges at over 140° are Am–S–Am at 5.24 Å (145°).", "This is the lowest state found from ten collinear starts. The list's distances and energies, per Am, are from rougher runs with fewer k-points, on the structure relaxed from parallel spins. With the full k-points, and relaxed only where that promised a gain, the best other state lies 3.4 meV per Am higher. The list leaves out further states, from +25 up.", "It is a half-metal, with its gap in the minority spin. r²SCAN puts the filled 5f levels of americium too high and the empty ones too low, which can close a gap, and then makes its magnetic order and spin polarisation unreliable.", "Spin–orbit coupling takes the ground state's density of states at the Fermi level from 0.44 to 0.58 per eV per atom."]}}